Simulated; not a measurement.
{"formula": "BaLaAgSe2S", "space_group": "Cmcm", "property": "point defect", "of": {"defect": "Ba vacancy"}, "method": {"name": "HSE06 supercell at one k-point, with the atoms held where r²SCAN+rVV10 left them after a search in PBEsol, and corrected for its size", "program": "VASP 6.6.1, with our DFT code for the band gap and the permittivities, and pydefect 0.10.1 for the correction", "known_error": "This sort of defect wasn't checked systematically, but donors' levels deeper than 0.1 eV were 0.3 eV from measured ones on average, and anion vacancies' 0.5 eV; it binds localised holes less deeply than our study in r²SCAN, by up to 2 eV in the widest gaps."}, "notes": ["Charges from +4 to −2 were calculated, in a supercell of 48 atoms whose images lie 9.6 Å apart. There, at one mean-value k-point, away from Γ, VASP relaxed 37 defect structures with PBEsol, and then, with r²SCAN+rVV10, the best at each charge that the defect held. A relaxation stops, often at its first step in the second functional, once it is predicted to gain under 4 meV more in the first or 8 meV in the second, and that gain is counted. One that runs out of steps may have up to 50 meV left. The size correction (after Kumagai and Oba) uses a static permittivity of 12.4 to 15.5 by axis.", "Only the nearest neighbours are listed, so longer bonds may be left out.", "The remaining notes are on the crystal's structure and ground state.", "r²SCAN+rVV10 puts Cu's and Ag's filled d levels too high, so such a compound's gap is typically 0.6 to 1.1 eV too narrow, and can close."], "caution": "Some of these results are doubtful; see the notes after them.", "structure": {"cell": {"a": 4.343, "b": 14.02, "c": 10.804}, "sites": [["Ag", "4c", 0, 0.4732, 0.25], ["Ba", "4c", 0, 0.7399, 0.25], ["La", "4a", 0, 0, 0], ["Se", "8f", 0, 0.3567, 0.0588], ["S", "4c", 0, 0.0755, 0.25]], "relaxed_in": "r²SCAN+rVV10", "starting_structure": "a calculated one from the Open Quantum Materials Database"}, "values": {"host_band_gap_eV": 2.31, "stable_charges": null, "transition_levels": [{"charges": "0/-2", "above_valence_band_eV": null, "below_conduction_band_eV": null}]}, "ground_state": {"method": "r²SCAN+rVV10", "program": "our DFT code", "energy_above_hull_meV_per_atom": 0, "magnetic_order": "none"}, "notes_on_the_results": {"notes": ["VASP then ran HSE06 on five of the defect's structures and on the perfect cell, with the atoms held. Those are the states that were stable in r²SCAN or might become so, and the hybrid hasn't tested any other charge. The valence-band top is the perfect cell's highest level, moved by r²SCAN's step from its k-point to the true top, and the gap of 2.3 eV is HSE06's by our DFT code.", "A carrier that is widely spread in r²SCAN isn't shown to be localised in the hybrid. In so small a cell its exchange with itself and the size correction then make its level too deep, so that isn't settled. In our tests such acceptors came out 0.15 to 0.35 eV deeper than measured.", "A charge of +2 isn't counted, since its last carriers are probably the band's own, which only so small a cell holds near the defect.", "As the Fermi level rises through the gap, the defect's charge seems to go from +2 to 0, then −2. (+2/0) isn't settled: at a charge of +1, its electron might trap itself in so polar a crystal, and no distortion that would trap it was calculated. Whatever that state's energy, the charges +2 and 0 cross 0.26 eV above the valence-band top and 2.05 eV below the conduction-band bottom. The charge of 0 may not be stable at all, since the state at a charge of +1 may lie lower. (0/−2) isn't settled, and came out 0.36 eV above the valence-band top and 1.95 eV below the conduction-band bottom. It takes more than one electron at once, but there the charge −1 lies 0.05 eV higher, so near that a negative U isn't shown.", "Counting from the valence-band top, the study from r²SCAN+rVV10's energies, in the same gap, has (+2/−1) unsettled at 0.10 eV; (−1/−2) at 0.55 eV. That study's energy at a charge of −1 isn't plain r²SCAN's, whose self-interaction tends to spread a carrier. The trapped hole's energy is taken from its orbital, as calculated in the same structure without that carrier. Not all of that study's levels are settled.", "At a charge of −2, its 2 nearest S (at first 3.17 Å away) move about 0.05 Å outwards, its 6 nearest Se (at first 3.41 to 3.60 Å away) move about 0.1 Å outwards, and its nearest Ag (at first 3.74 Å away) moves by under 0.05 Å on average. At a charge of 0, its 2 nearest S (at first 3.17 Å away) move by up to 0.1 Å outwards and 0.3 Å inwards, its 6 nearest Se (at first 3.41 to 3.60 Å away) move by up to 0.1 Å outwards and 0.6 Å inwards, and its nearest Ag (at first 3.74 Å away) moves by under 0.05 Å on average, and two Se have formed a bond of 2.51 Å. At a charge of +2, one Se atom nearby moves 2.8 Å, into the empty site, and then has 1 S at 2.30 Å and 1 Se at 2.40 Å.", "With self-interaction taken out, the study in r²SCAN traps a hole 0.55 eV from the valence-band top, at a charge of −1. Methods can differ by half an eV or more on such a carrier, even on one structure.", "At a charge of 0 or above, the vacancy's holes can bond the anions around it in many ways. So further starting structures brought those anions together, or moved one towards the empty site. The most promising new structures, if any, were also relaxed in r²SCAN+rVV10, and count where it finds them clearly lower. A still lower one isn't ruled out. Much of the conduction-band bottom lies on La, whose 4f levels r²SCAN+rVV10 misplaces, so the defect's levels are less sure than usual."]}, "run_times": {"this_property": ["Our DFT code, r²SCAN single point, 2 runs (12 atoms): 12 s (48 k-points) and 18 s (144 k-points) on 4 vCPUs (AMD EPYC).", "Our DFT code, r²SCAN single point with band energies (12 atoms, 48 k-points, bands at 52 k-points): 10 s on 16 vCPUs (AMD EPYC).", "Our DFT code, r²SCAN single point with band energies, 2 runs (12 atoms, 48 k-points): 13 s (bands at 16 k-points) and 14 s (bands at 8 k-points) on 4 vCPUs (AMD EPYC).", "Our DFT code, HSE06 single point with band energies (12 atoms, 48 k-points, bands at 2 k-points): 4.6 min on 16 vCPUs (Intel Xeon).", "Our DFT code, r²SCAN single point with band energies (12 atoms, 81 k-points, bands at 4 k-points): 21 s on 4 vCPUs (Intel Xeon).", "Our DFT code, r²SCAN DFPT Γ-point phonons, permittivity and Born charges with their ground state (12 atoms, 48 k-points, further k-points of its own for the field's response): 55 s on 16 vCPUs (AMD EPYC).", "pydefect, finite-size charge corrections, 48 runs: 2 to 4 s each on 4 vCPUs, summing to 1.9 min.", "Its runs, timed or not, include those on the perfect crystal, and the semilocal search for the defect's structures."]}}